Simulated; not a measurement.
{"formula": "Ca2Ga3Sn", "space_group": "Cm", "property": "optical response and colour of a metal", "method": {"name": "r²SCAN", "program": "dft", "known_error": "In our tests on 21 metals, its reflectance near 633 nm missed the measured one by 4 percentage points in the median, but by 19 to 28 in copper, TiN and AuAl₂, and in an earlier test by 38 in VN."}, "notes": ["The spectrum is that of independent particles, without local fields or spin–orbit coupling. The free electrons' damping isn't calculated, but taken as 0.1 eV. The transitions between bands are smeared by 0.1 eV, and their lifetimes, which would smooth peaks and dips, are left out.", "A reflectance is a flat surface's at normal incidence, and the colour is that of its mirror reflection in daylight. They and ε are means over polarisations. The film is free-standing and has that mean ε, and the sunlight is AM1.5G. The sphere is far smaller than the wavelength, and a value for a range is a mean over photon energy. The dip is the lowest clear local minimum from 390 to 750 nm, and its place is only rough.", "The lowest plasmon is taken as the first energy at which ε₁ rises through zero with an ε₂ under 2, or under 5 if that zero is sharp. The strongest peak of energy loss can lie far higher. Over 8 eV ε₁ often grazes zero, so the plasmon can be many eV wide, and another zero could have counted. Its energy hasn't been tested against measurement."], "structure": {"cell": {"a": 11.203, "b": 4.461, "c": 7.269, "beta": 130.9}, "sites": [["Ca", "2a", 0, 0, 0], ["Ca", "2a", 0.1193, 0, 0.621], ["Ga", "2a", 0.3877, 0, 0.2057], ["Ga", "2a", 0.4208, 0, 0.6039], ["Ga", "2a", 0.7227, 0, 0.0247], ["Sn", "2a", 0.7226, 0, 0.4172]], "relaxed_in": "r²SCAN", "starting_structure": "a calculated one from the Alexandria database"}, "values": {"unscreened_plasma_energy_of_free_electrons_eV": 3.66, "least_unscreened_plasma_energy_over_polarisations_eV": 3.14, "polarisation_of_plasmon_and_onset": "in the direction in which the crystal conducts best", "lowest_plasmon_eV": 13.05, "interband_onset_eV": null, "reflectance_percent": {"450 nm": 60, "550 nm": 57, "633 nm": 51, "650 nm": 52}, "permittivity_at_633_nm": {"ε1": 3.8, "ε2": 19}, "dip_in_reflectance": {"wavelength_nm": 620, "reflectance_percent": 50}, "interband_ε2": {"0.5 eV": 59, "0.75 eV": 43, "1 eV": 32, "1.25 eV": 30, "1.5 eV": 25, "2 eV": 19, "3 eV": 18, "5 eV": 4.7}, "colour_CIELAB": {"L*": 80, "a*": -5, "b*": -4, "C*": 7}, "sunlight_absorbed_by_an_opaque_piece_percent": 41, "daylight_through_a_10_nm_film_percent": 17, "width_of_hyperbolic_range_eV": 0.0, "absorption_of_a_small_sphere_in_water_um2_per_um3": {"400 to 700 nm": 11, "700 to 1350 nm": 5.2}, "mean_interband_ε2_from_800_to_2500_nm": 36}, "ground_state": {"method": "r²SCAN", "program": "dft", "energy_above_hull_meV_per_atom": 74, "magnetic_order": "none"}, "notes_on_the_results": {"notes": ["The free electrons' plasma energy is 3.66 eV (4.2 nearly perpendicular to the bc plane, 3.6 along b and 3.1 at 5° from c). The plasmon is given for light polarised in the direction in which the crystal conducts best. That polarisation's ε₁ first rises through zero at 0.93 eV, but with an ε₂ of 42 that is too damped to count as a plasmon. The lowest zero that is sharp, or has little loss, is the plasmon at 13.05 eV.", "Up to 8 eV, the mean ε₂ of the transitions between bands has a local peak of 29 at 2.3 eV. For light polarised in the direction in which the crystal conducts best, the ε₂ of the transitions between bands is already over 1 at 0.3 eV, the lowest energy that is looked at, so no onset is given. A clear window, in which it stays under 1 just above the plasmon, is looked for only where the plasmon lies under 5 eV.", "At 633 nm, by axis, ε is −3.8 + 23i perpendicular to the bc plane, 5.9 + 17i along b and 9.2 + 18i along c. Depending on the polarisation, the reflectance runs from 46 to 59%, a contrast of 13 points.", "Between 0.5 and 5 eV, a small sphere of it in water absorbs with its most prominent peak at 1.92 eV, where its cross-section for each volume is 8.9 μm² per μm³ and ε is 4.7 + 17i for the polarisation that absorbs most. By 5 eV that cross-section has risen further, to 111. The sphere's plasmon needs ε₁ near −3.5 and a small ε₂.", "From 0.93 eV to 2.05 eV, ε₁ is negative for one polarisation and positive for another, and that is the widest of several such stretches. But to count as hyperbolic it has to be larger in size than ε₂ in both, and no such range is 0.05 eV wide. Within that stretch it comes nearest at 1.84 eV, where ε is −8.0 + 26i nearly perpendicular to the bc plane and 7.5 + 18i at 3° from c."]}, "run_times": {"this_property": ["r²SCAN single point with independent-particle optics (6 atoms, 450 k-points, 88 bands, k·p interpolation between the k-points): 2.1 min on 4 vCPUs (Intel Xeon)."]}}